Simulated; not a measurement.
{"formula": "NH4V(HPO3)2", "space_group": "Cmc2_1", "property": "piezoelectric response", "method": {"name": "r²SCAN+U+rVV10 (U = 1 eV on V), from the Berry phases and stresses of strained cells, the Born charges and the vibrations at Γ, at 0 K, with those charges from Berry phases, and with the electronic permittivity in HSE06, in its magnetic order and averaged over that order's domains", "program": "dft", "known_error": "In our tests of r²SCAN on three crystals like wurtzite, d₃₃ was 2 to 20% from the measured one, and a soft crystal's coefficients, or those whose electrons' and atoms' parts largely cancel, can be much further off; none of those tests was on a magnet."}, "notes": ["Perturbation theory here doesn't take r²SCAN with spin, so the electronic permittivity, on which k² and g rest in part, is HSE06's. In our tests HSE06's electronic permittivity was 5% below the measured one in MnO, and 7 to 25% below PBEsol+U's in four oxides. The H nuclei's zero-point motion is left out, and can change the response greatly where a hydrogen bond is short or a group of atoms turns easily.", "The coefficients are the independent ones of one structural domain, in Voigt's notation, with x along a and y in the plane of a and b. e is for a held strain, and d for a free crystal. Both change sign in the inverted crystal.", "The remaining notes are on the crystal's structure and ground state.", "In our tests on oxides, the gap in r²SCAN with a U missed measured ones by 0.5 eV on average, and was about as often too wide as too narrow.", "r²SCAN+U+rVV10 can choose the wrong magnetic order, or give one to a crystal that really has none.", "With a U, an order of the d orbitals can distort a crystal far more than it really does."], "structure": {"cell": {"a": 5.306, "b": 9.335, "c": 12.364}, "sites": [["N", "4a", 0, 0.1719, 0], ["H", "4a", 0, 0.0973, 0.0619], ["H", "4a", 0, 0.1712, 0.5501], ["H", "4a", 0, 0.2706, 0.0347], ["H", "4a", 0, 0.5, 0.2339], ["H", "8b", 0.1602, 0.1617, 0.9538], ["V", "4a", 0, 0.1702, 0.2916], ["P", "4a", 0, 0.1625, 0.663], ["P", "4a", 0, 0.4963, 0.8465], ["O", "4a", 0, 0.0024, 0.6875], ["O", "4a", 0, 0.3495, 0.3904], ["O", "8b", 0.2373, 0.4173, 0.8846], ["O", "8b", 0.2381, 0.2387, 0.7002]], "relaxed_in": "r²SCAN+U+rVV10 (U = 1 eV on V)", "starting_structure": "a calculated one from the Materials Cloud three-dimensional crystals database, as copied in the data set Massive Atomic Diversity"}, "values": {"largest_longitudinal_e_C_per_m2": 0.3, "largest_longitudinal_d_pC_per_N": 7.8, "largest_shear_d_pC_per_N": 15.0, "size_of_hydrostatic_d_pC_per_N": 5.6, "largest_longitudinal_g_mV_m_per_N": 149, "largest_thickness_coupling_k2_percent": 3.6, "largest_shear_thickness_coupling_k2_percent": 4.3, "largest_clamped_film_e31f_C_per_m2": 0.16, "largest_harvesting_figure_GPa": 0.55, "e_C_per_m2": {"e15": 0.23, "e24": 0.13, "e31": 0.1, "e32": 0.02, "e33": 0.27}, "d_pC_per_N": {"d15": 15.0, "d24": 8.2, "d31": -0.2, "d32": -1.1, "d33": 6.8}, "elastic_constants_GPa": {"C11": 196, "C12": 60.0, "C13": 28.6, "C22": 160, "C23": 28.6, "C33": 45.0, "C44": 16.1, "C55": 15.1, "C66": 53.2}}, "ground_state": {"method": "r²SCAN+U+rVV10", "program": "dft", "energy_above_hull_meV_per_atom": 0, "magnetic_order": "antiferromagnetic"}, "notes_on_the_results": {"notes": ["The longitudinal e is largest in size along (x, y, z) = (0.59, 0.00, 0.81), at +0.30 C/m². Of that, −0.12 comes from the electrons with the atoms held, and +0.42 from the atoms' shifts.", "A plate's most nearly longitudinal thickness vibration has a coupling k² of up to 3.6%, with the plate's normal along c. Along it, the static permittivity with the cell held is 5.0, and the stiffness against stretching is 45 GPa. A shear thickness vibration's k² is up to 4.3%, with the normal along a. Its motion is along (x, y, z) = (0.00, 0.00, 1.00), with an e of 0.23 C/m² in size and a stiffness at zero field of 15.1 GPa. The static permittivity along that normal is 8.5.", "In a film that its substrate holds in the plane, the transverse coefficient e₃₁,f, which is the charge on its faces for a stretch in the plane, is up to 0.16 C/m² in size, with the film's normal along (x, y, z) = (0.37, 0.00, 0.93). With that normal, e₃₁,f is −0.16 C/m² for a stretch along (x, y, z) = (0.00, 1.00, 0.00), against −0.12 for one across that. Of the −0.16, −0.02 comes from the electrons with the atoms held, and −0.14 from the atoms' shifts, to which the vibration at 536 cm⁻¹ (53% O and 45% P, by kinetic energy) gives −0.11. The harvesting figure e₃₁,f²/ε is up to 0.55 GPa, with the normal along (x, y, z) = (0.22, 0.00, 0.98), where the film's relative permittivity is 5.3.", "In size, the largest longitudinal d is 7.8 pC/N, along (x, y, z) = (0.62, 0.00, 0.79). The largest voltage coefficient g of a plate with electrodes on its faces, which is d over the free crystal's permittivity, both along its normal, is 149 mV m/N, along c. The largest shear coefficient of any cut is 15.0 pC/N in size, with the field along a, and the shear in a plane that contains the field. The hydrostatic coefficient, which is the polarisation that an equal pressure on all sides gives, is 5.6 pC/N in size. For a field along the polar axis, in whichever sense gives the larger result, the least of the three principal strain coefficients is −1.1 pC/N.", "A comparison in PBEsol, with a U of 2.4 eV on V, without dispersion forces, on the crystal relaxed again, gave no result. One of its runs stopped before its end. That relaxation, and any run in PBEsol with phonons or Berry phases, count in this record's times, but not in its values.", "The remaining notes are on the crystal's structure and ground state.", "The crystal's relaxation began in space group P6_3mc with 32 atoms in the primitive cell, and didn't keep that symmetry."]}, "run_times": {"this_property": ["r²SCAN+U+rVV10 finite-difference Γ-point phonons with their ground state (64 atoms, 36 k-points, spin-polarised): 64 min on 16 vCPUs (AMD EPYC).", "r²SCAN+U+rVV10 single point with Berry-phase polarisation, 106 runs (64 atoms, 72 k-points, spin-polarised): 32 s to 6.2 min each on 16 vCPUs, summing to 5.7 h.", "HSE06 single point (64 atoms, 8 k-points, spin-polarised): 43 min on 16 vCPUs (Intel Xeon).", "HSE06 DFPT permittivity and Born charges with their ground state (64 atoms, 8 k-points, further k-points of its own for the field's response, spin-polarised): 19 min on 32 vCPUs (Intel Xeon).", "PBEsol+U single point, 2 runs (64 atoms, 16 k-points, spin-polarised): 19 to 20 s each on 16 vCPUs (AMD EPYC).", "PBEsol+U search for the lowest filling of the orbitals (64 atoms, 4 k-points, spin-polarised, light settings): 83 s on 4 vCPUs (AMD EPYC).", "PBEsol+U relaxation, 2 runs (64 atoms, spin-polarised): 54 s (60 k-points, 2 steps) and 2.5 min (16 k-points, 19 steps) on 16 vCPUs (AMD EPYC).", "PBEsol+U single point with band energies, 2 runs (64 atoms, 60 k-points, spin-polarised): 59 s (bands at 16 k-points) and 99 s (bands at 57 k-points) on 16 vCPUs (AMD EPYC).", "PBEsol+U DFPT Γ-point phonons, permittivity and Born charges with their ground state, unfinished (64 atoms, 36 k-points, spin-polarised): 3.9 h on 16 vCPUs (Intel Xeon).", "Together these used 193 vCPU-hours."]}}